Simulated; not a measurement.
{"title": "Diffusion of Re through RhSi, by Rh vacancies", "series": ["Guests in RhSi, on the Rh site", "Re in silicides, on a metal's site"], "method": "Plane-wave PAW DFT in our DFT code, in a neutral periodic cell of the ideal crystal, of fixed size, at 0 K, with no zero-point energy or spin–orbit coupling. The learned potential PET-OMat-S 1.0 proposed starting structures, and gives none of the values. r²SCAN relaxed them with quicker settings: a 2×2×2 k-mesh, a smearing of 0.2 eV, coarser grids, larger cores for a host's late metals, and plane waves that fade out around 390 eV. r²SCAN's energies are single points at those structures, on a 6×6×5 mesh (interpolated from a coarser one) with that cutoff at 450 eV and a search for lower electronic and magnetic states, and are extrapolated from a smearing of 0.1 eV to none. PBEsol, RPBE and optB86b-vdW gave single points on the coarse mesh, with spin only where r²SCAN has moments and with those structures stretched to each one's own lattice, and take r²SCAN's correction for the mesh.", "search": "The potential found 14 forms and tried 69 paths between them. r²SCAN then made 17 relaxations, screened the saddles that could matter by single points, and made 10 climbing-image elastic bands, from bent starts. No saddle's vibrations were calculated. The search allows one vacancy, within 5.2 Å of the guest, and at most one host atom on a wrong site, so it leaves out clusters of vacancies. This is diffusion through the perfect lattice, while in a real film grain boundaries are often much faster.", "definitions": "The migration barrier is the highest saddle of the lowest path found on which the guest can travel without end, over the defect's lowest form. The pair has to travel as a whole, so the vacancy must also get round the guest, or leave it and come back. A binding energy is positive where the two attract. The activation energies are the highest saddle over the lone guest on its site, with and without the cost of making the vacancy, and hold at low temperature while few guests are paired. But where a vacancy costs less than the binding energy, most guests on these sites are paired in equilibrium, so the one with equilibrium vacancies counts from the pair, and equals the migration barrier. Clusters aren't allowed for. A guest that prefers another sort of site has to pay that difference too. A removed host atom goes to a reservoir at either of two limits. Each is where the host meets that pure element (face-centred cubic Rh; diamond-cubic Si) or, if that comes first, where the other element's vacancies cost nothing. Each method has its own limits, which are named as in r²SCAN. These are outer bounds, which ignore antisites, the host's other compounds and any that the guest would form. A relaxation volume is by how much the defect would swell the crystal at a fixed shape (which the bulk modulus also assumes), and directions are on the conventional cell's three axes.", "known_errors": "Against measurements, the main method's activation energies with equilibrium vacancies, taken at a pure element's chemical potential or midway between the two and not at these records' narrower limits, were 51% off on average (2.25 eV, and at worst 101% too high, for Mo in MoSi₂) for 10 cases in TiC, ZrC, NbC, NiAl, MoSi₂, TiSi₂, CoSi₂ and TiN, and 9 were too high. That misses our mark for the values. The other functionals erred alike. The cell's size and the search's limits explain a part. The rest, which wasn't tested, is probably that real samples are off stoichiometry, and diffuse by clusters of defects or along boundaries. So diffusion in a real film may be many decades faster. The barrier wasn't checked apart from the other terms. In tests, a final mesh 1.6 times as dense moved 9 barriers by 0.01 eV on average (0.4% of their size, and 0.03 eV at most), and 21 vacancies' formation energies by 0.03 eV on average (1.4% of their size, and 0.13 eV at most). Cells of twice the size moved 14 barriers by 0.09 eV on average (3.0% of their size, and 0.39 eV at most), and 12 vacancies' formation energies by 0.07 eV on average (2.3% of their size, and 0.29 eV at most). VASP in our DFT code's place moved 7 barriers by 0.01 eV on average (0.3% of their size, and 0.02 eV at most), and 4 vacancies' formation energies by 0.01 eV on average (0.3% of their size, and 0.02 eV at most). The search can miss a lower path or form. Of 53 routes that a test searched again, twice as hard and with other potentials, 4 ended with a saddle or a resting form over 0.1 eV lower, and 2 with one that much higher, by up to 23% of the barrier. Binding energies are less sure in proportion. The denser mesh moved 7 of them by 0.03 eV on average (9% of their size, and 0.06 eV at most), and the larger cells moved 10 by 0.04 eV (10%, and 0.14 eV at most).", "host": {"name": "RhSi", "structure": "MnP type", "space_group": "Pnma (62)", "r²SCAN lattice constants, Å": [5.545, 3.092, 6.376], "r²SCAN bulk modulus, GPa": 218, "supercell": "96 sites, at least 11.26 Å from their images", "formation energy, eV per atom": {"r²SCAN": -0.85, "PBEsol": -0.88, "RPBE": -0.79, "optB86b-vdW": -0.78}, "r²SCAN mean Bader charges, e": {"Rh": -0.81, "Si": 0.81}, "r²SCAN chemical potentials, in eV from the pure elements'": {"Rh-rich": {"Rh": 0.0, "Si": -1.69}, "Si-rich": {"Rh": -1.69, "Si": 0.0}}}, "values": {"migration barrier, eV": {"r²SCAN": 3.11, "PBEsol": 3.0, "RPBE": 2.81, "optB86b-vdW": 2.92}, "vacancy's formation energy, eV": {"against pure Rh": {"r²SCAN": 2.96, "PBEsol": 2.87, "RPBE": 2.72, "optB86b-vdW": 2.73}, "Rh-rich": {"r²SCAN": 2.96, "PBEsol": 2.87, "RPBE": 2.72, "optB86b-vdW": 2.73}, "Si-rich": {"r²SCAN": 1.27, "PBEsol": 1.1, "RPBE": 1.14, "optB86b-vdW": 1.16}}, "activation energy with equilibrium vacancies, eV": {"Rh-rich": {"r²SCAN": 5.76, "PBEsol": 5.65, "RPBE": 5.27, "optB86b-vdW": 5.39}, "Si-rich": {"r²SCAN": 4.07, "PBEsol": 3.88, "RPBE": 3.69, "optB86b-vdW": 3.82}}, "binding energy of the lowest pair, eV": {"r²SCAN": 0.31, "PBEsol": 0.23, "RPBE": 0.26, "optB86b-vdW": 0.26}, "activation energy at a fixed concentration of vacancies, eV": {"r²SCAN": 2.8, "PBEsol": 2.77, "RPBE": 2.54, "optB86b-vdW": 2.66}, "r²SCAN binding energy of a pair 4.2 Å apart, partly with the quicker settings, eV": 0.06, "the path's highest hop that moves the guest": {"in which": "the guest moves 3.27 Å", "its top over the lowest pair, eV": {"r²SCAN": 3.11, "PBEsol": 3.0, "RPBE": 2.81, "optB86b-vdW": 2.92}}, "directions": "That barrier is for travel along [0 1 0] or any equivalent. A vacancy that goes further than 5.2 Å from the guest wasn't tried, and might open more directions at that barrier.", "migration barrier within the (0 0 1) plane or any equivalent (an upper bound), eV": {"r²SCAN": 3.25, "PBEsol": 3.16, "RPBE": 2.96, "optB86b-vdW": 3.0}, "migration barrier in all three dimensions (an upper bound), eV": {"r²SCAN": 3.92, "PBEsol": 4.05, "RPBE": 3.65, "optB86b-vdW": 3.68}, "agreement": "r²SCAN, PBEsol, RPBE and optB86b-vdW put the migration barrier from 2.81 to 3.11 eV, a spread of 10% of r²SCAN's value."}, "rates": {"about": "Each is log₁₀ of a rate in s⁻¹, as ν exp(−E/kT) with that functional's energy. ν is 2.5 THz, the frequency in a sine-shaped well of the limiting hop's r²SCAN height, length and mass. That leaves out the entropy and the number of equivalent hops, which can add two or more decades, and an error of 0.1 eV is 0.75 decades at 400 °C.", "one pair's passages over the highest saddle": {"100 °C": {"r²SCAN": -29.7, "PBEsol": -28.1, "RPBE": -25.5, "optB86b-vdW": -27.1}, "400 °C": {"r²SCAN": -10.9, "PBEsol": -10.0, "RPBE": -8.6, "optB86b-vdW": -9.5}, "800 °C": {"r²SCAN": -2.2, "PBEsol": -1.7, "RPBE": -0.8, "optB86b-vdW": -1.3}}}, "the lowest form, in r²SCAN": {"form": "The guest is on a site of Rh, 0.12 Å from its centre. Empty site: Rh (2.8 Å from the guest).", "guest's nearest atoms' distances, Å": {"Si": [2.41, 2.41, 2.44, 2.46, 2.47, 2.47], "Rh": [2.97, 2.98, 2.98, 3.06, 3.06]}, "guest's Bader charge, e": -0.63, "guest's Bader volume, Å³": 18.4, "guest's moment, μB": 0.0, "relaxation volume, Å³": -2.3, "atoms around the guest (x y z from it, Å)": "Si 1.67 1.53 -0.81; Si 1.67 -1.53 -0.81; Si 0.95 0.00 2.24; Si -1.86 0.00 -1.60; Si -1.12 -1.50 1.61; Si -1.12 1.50 1.61; Rh -2.89 0.00 0.65; Rh -0.11 -1.59 -2.52; Rh -0.11 1.59 -2.52; Rh -0.09 -3.06 0.07; Rh -0.09 3.06 0.07"}, "the highest saddle, in r²SCAN": {"on a hop in which": "the guest moves 3.27 Å", "guest's nearest atoms' distances, Å": {"Si": [2.22, 2.34, 2.58, 2.58, 2.83, 2.83], "Rh": [2.85]}, "guest's Bader charge, e": -0.74, "guest's Bader volume, Å³": 20.0, "guest's moment, μB": 0.0, "relaxation volume, Å³": 1.0, "atoms around the guest (x y z from it, Å)": "Si -1.31 0.00 1.79; Si 1.90 0.00 -1.36; Si 0.91 1.37 1.98; Si 0.91 -1.37 1.98; Si -1.67 -1.47 -1.75; Si -1.67 1.47 -1.75; Rh -0.04 0.00 -2.85; Rh 2.63 1.49 0.33; Rh 2.63 -1.49 0.33; Rh -2.73 1.49 0.45; Rh -2.73 -1.49 0.45"}, "path": {"about": "Energies here are r²SCAN's with the quicker settings, over form A, which is the lowest with the final ones. These hops can be repeated without end, and each round advances the guest by 3.09 Å along [0 1 0] on average.", "forms": {"A": {"energy, eV": 0.0, "form": "The guest is on a site of Rh, 0.12 Å from its centre. Empty site: Rh (2.8 Å from the guest)."}, "B": {"energy, eV": 0.25, "form": "The guest is on a site of Rh, 0.06 Å from its centre. Empty site: Rh (4.2 Å from the guest)."}, "C": {"energy, eV": 0.57, "form": "The guest is on a site of Rh, 0.11 Å from its centre. Empty site: Rh (3.2 Å from the guest)."}}, "hops": [{"from": "A", "to": "B", "in which": "an atom of Rh moves 3.17 Å", "top, eV": 2.86}, {"from": "B", "to": "C", "in which": "an atom of Rh moves 2.74 Å", "top, eV": 2.99}, {"from": "C", "to": "C", "in which": "the guest moves 3.27 Å", "top, eV": 3.11}, {"from": "C", "to": "B", "in which": "an atom of Rh moves 2.74 Å", "top, eV": 2.99}, {"from": "B", "to": "A", "in which": "an atom of Rh moves 3.17 Å", "top, eV": 2.86}]}, "run_times": ["r²SCAN relaxation of the perfect supercell, in our DFT code (96 atoms): 36 s on 16 vCPUs (AMD EPYC).", "r²SCAN single points at the full cutoff, on the fine mesh with a search for lower electronic states, and on the coarse mesh, in our DFT code, 10 runs (95 to 96 atoms): 27 to 82 s each on one H100.", "single points in PBEsol, RPBE, optB86b-vdW, in our DFT code, 4 runs (95 to 96 atoms): 8 to 47 s each on one H100.", "relaxations of a reference crystal or molecule in each functional, in our DFT code, 8 runs (1 to 8 atoms): 6 to 69 s each on 8 vCPUs (AMD EPYC).", "a search for forms and paths with the learned potential PET-OMat-S 1.0, which only proposes structures (95 atoms): 682 s on 8 vCPUs (Intel Xeon).", "a stretch of the search for the lowest path, which is many r²SCAN relaxations and elastic bands, in our DFT code (95 atoms): 384 s on one H100.", "a search for single sites' forms with the learned potential PET-OMat-S 1.0, which only proposes structures, 2 runs (95 to 96 atoms): 37 to 259 s each on 4 vCPUs (AMD EPYC, Intel Xeon).", "r²SCAN relaxations of one site, in our DFT code, 2 runs (95 to 96 atoms): 76 to 121 s each on 8 vCPUs (AMD EPYC, AMD EPYC 9755)."]}